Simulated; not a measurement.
{"formula": "MgO", "space_group": "Fm-3m", "property": "barrier to an atom's migration", "of": {"atom": "O", "mechanism": "interstitial", "path": "the easiest"}, "method": {"name": "r²SCAN in a supercell, on paths from nudged elastic bands in the learned potential PET-MAD", "program": "The DFT code, with UPET 0.3.1 and ASE 3.30 for the paths", "known_error": "For insulators' own interstitials we have compared only four barriers with measurements, and plain r²SCAN was 0.2 to 0.4 eV too low for F in three fluorites, and 0.06 for Ag in AgBr; the highest of those barriers is about 1.0 eV."}, "notes": ["The barrier is the least energy, above the lowest form of one isolated interstitial, at which the hops that were found join into an endless path. The energy to make the interstitial, its binding to other defects, and zero-point motion are left out.", "The supercell has 54 atoms and repeats every 8.9 Å, with the crystal's lattice held. The supercell is neutral, but its interstitial may pass charge to the crystal's bands, and a real one may be charged.", "The potential's own values, the hops' lengths and the size corrections come from structures that the learned potential PET-MAD relaxed and DFT didn't. The potential was trained on r²SCAN.", "Each energy has its own size correction, for the strain between the defect and its periodic copies, which the potential finds in a cell of 324 atoms.", "For such a defect a potential can be much farther from DFT than for a simple ion in a salt.", "Fixed settings of the search for hops, unless a run says otherwise: BFGS relaxes the defect's forms to 0.015 eV/Å or for 150 steps, whichever comes first. A band starts with 5 to 9 images between its ends, and has springs of 1 eV/Å² and the improved tangent. FIRE moves it to 0.3 eV/Å or for 25 steps, and then, with its top image climbing and looser limits for the others, to 0.04 eV/Å or for 80 steps. A band that passes a resting place is split there. A top image that hasn't settled is then moved on its own, by BFGS. A hop is given up if its ends relax to other places, if over 0.12 eV/Å is left on its top image, or if an atom jumps over 2.2 Å between images. In a larger cell BFGS relaxes each form and saddle to 0.01 eV/Å or for 110 steps, with a saddle kept from moving along its band. Any band still running 120 minutes into the search is stopped, and so is any relaxation at 180 minutes.", "Fixed settings of DFT's correction of a hop: it takes up to 10 quasi-Newton steps, which start from the potential's force constants and move no atom over 0.2 Å. They end once the next is predicted to change the energy by under 0.02 eV, or 0.06 after the last that is allowed, and that change is added. A saddle whose first forces reach 0.15 eV/Å (rms) is also tested by a step off it.", "The remaining notes are on the crystal's structure and ground state.", "The gap in r²SCAN is typically 20 to 30% too narrow, by our tests."], "caution": "Some of these results are doubtful; see the notes after them.", "values": {"barrier_eV": 1.06, "path_crosses_the_crystal": "in all three directions", "hops_calculated_in_DFT": [{"between": "two like interstitial sites", "length_Å": 2.43, "saddle_above_the_lowest_form_eV": 1.06}, {"between": "two like interstitial sites", "length_Å": 2.43, "saddle_above_the_lowest_form_eV": 1.06}, {"between": "two like interstitial sites", "length_Å": 3.05, "saddle_above_the_lowest_form_eV": 1.07}, {"between": "two like interstitial sites", "length_Å": 3.05, "saddle_above_the_lowest_form_eV": 1.07}, {"between": "two like interstitial sites", "length_Å": 3.05, "saddle_above_the_lowest_form_eV": 1.34}], "neighbours_of_the_atom_that_moves_farthest": {"at_the_limiting_saddle": "2 Mg at 1.81 Å and 2 O at 1.80 Å", "nearest_other_atom_there": "Mg at 2.50 Å", "nearest_Mg_there_had_they_not_moved": "1.49 Å", "nearest_Mg_when_it_is_on_its_lattice_site": "6 at 2.10 Å"}, "size_correction_in_the_barrier_eV": -0.02, "by_the_learned_potential_alone": {"barrier_eV": 1.06, "energies_along_the_limiting_hop_without_size_correction_eV": [0.0, 0.09, 0.2, 0.64, 1.09, 0.23, 0.0], "limiting_hop_bows_by_Å": 0.3}}, "structure": {"cell": {"a": 4.204}, "sites": [["Mg", "4a", 0, 0, 0], ["O", "4b", 0.5, 0.5, 0.5]], "relaxed_in": "r²SCAN", "starting_structure": "a measured one from the Crystallography Open Database"}, "ground_state": {"method": "r²SCAN", "program": "dft", "energy_above_hull_meV_per_atom": 0, "magnetic_order": "none"}, "notes_on_the_results": {"notes": ["As the potential relaxes it, without DFT, the interstitial is at (0.40, 0.40, 0.40), with 3 Mg at 1.91 Å and 1 O at 1.41 Å.", "For the interstitial, DFT's energy is that of a structure which the potential relaxed and DFT didn't, since DFT's forces on it were already small.", "The interstitial and the saddle were both started with a spin, and ended with none.", "On the potential's interstitial and saddle, r²SCAN found forces of 0.11 eV/Å (rms). Relaxing the saddle in r²SCAN moved atoms by up to 0.04 Å. That took 1 step for the saddle.", "In the supercell the potential has 1.09 eV for the saddle that limits its own easiest path, and on the same structures, with no atom moved, a second potential, PET-OMat, has 1.09 eV.", "The search follows a limited number of forms and hops, and can miss a lower path. Of 19 candidate hops, 11 were followed to a saddle, and 5 of those proved to be several hops in a row.", "The remaining notes are on the crystal's structure and ground state.", "Learned potentials relaxed some other structures of this formula and put them higher, and DFT didn't calculate them, so one may still be lower."]}, "run_times": {"this_property": ["The learned potential PET-MAD, relaxations and nudged elastic bands for an interstitial's hops (55 atoms, at least 11 paths, minima and saddles relaxed again with 325 atoms): 8.3 min on 16 vCPUs (AMD EPYC).", "The learned potential PET-MAD, finite-difference Hessian to precondition DFT's steps, 6 runs (55 atoms): 40 to 52 s each on 4 vCPUs (AMD EPYC), summing to 4.8 min.", "r²SCAN single point, 14 runs (55 atoms, 1 k-point, spin-polarised): 39 to 56 s each on 4 vCPUs (Intel Xeon), summing to 10 min.", "Together these used 3.2 vCPU-hours."]}}